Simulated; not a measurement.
{"formula": "Mg14CrCu", "space_group": "P-6m2", "property": "orbital make-up of the electronic states", "method": {"name": "r²SCAN, with Löwdin's projections of the states", "program": "our DFT code", "known_error": "In our tests on 61 crystals, our DFT code and VASP agreed within 0.05 eV on a centre and 1 point on a share nine times in ten, but another choice of orbitals often changes a share by 10 to 60% of itself, and typically moves a centre by 0.1 eV, or by 0.3 for an early metal's d and 0.7 for a metal's p."}, "notes": ["Our DFT code projects the states on free atoms' orbitals, made orthogonal by Löwdin's method, and our own script averages over energy, so counts and shares are approximate.", "A shell's centre is the mean energy of the middle 80% of its filled states, over all its element's atoms, and its marks are the means around their 10% and 90% points. Its count includes its share of the bonds, so a formally empty shell has one too.", "Energies are from the Fermi level, and states are counted down to −12 eV, or −17 for Cr 3d. A shell may have gaps between its marks, so its centre is a mean and needn't be a level. Weight in a distant band can pull a mark far out, and the centre too.", "Densities of states are of both spins, and are converged to about 5%, except beside narrow peaks and in dips. Those at the Fermi level are averaged over about 0.1 eV, so beside a steep edge they take in its tail.", "The remaining notes are on the crystal's structure and ground state.", "r²SCAN puts the magnetic metals Cr, Fe and Co too low in energy beside many of their compounds, so one that has been made can seem unstable, most of all where that element is among its competing phases.", "r²SCAN can give a metal moments that are too large, or that the real one lacks, and can choose the wrong order."], "caution": "Some of these results are doubtful; see the notes after them.", "structure": {"cell": {"a": 6.242, "c": 9.958}, "sites": [["Mg", "2g", 0, 0, 0.2481], ["Mg", "3j", 0.8321, 0.1679, 0], ["Mg", "3k", 0.8349, 0.1651, 0.5], ["Mg", "6n", 0.4946, 0.5054, 0.2558], ["Cr", "1c", "1/3", "2/3", 0], ["Cu", "1d", "1/3", "2/3", 0.5]], "relaxed_in": "r²SCAN", "starting_structure": "a calculated one from the Alexandria database"}, "values": {"filled_shells": {"Cr 3d": {"electrons_per_atom": 5.2, "centre_eV": -1.97, "lower_mark_eV": -2.8, "upper_mark_eV": -1.1}, "Cu 3d": {"electrons_per_atom": 9.9, "centre_eV": -2.84, "lower_mark_eV": -3.2, "upper_mark_eV": -2.4}}, "states_at_the_fermi_level_per_eV_per_atom": 0.33, "mean_states_per_eV_per_atom_in_ranges_from_the_fermi_level": {"−1.5 to 0 eV": 0.39, "−0.3 to 0 eV": 0.3, "0 to 0.3 eV": 0.35, "0 to 1.5 eV": 0.41}, "shares_at_the_fermi_level_percent": {"Cr 3d": 6, "Cu 3d": 1, "the rest": 93}, "states_at_the_fermi_level_per_eV_per_atom_of_its_element": {"Cr 3d": 0.32, "Cu 3d": 0.051}}, "ground_state": {"method": "r²SCAN", "program": "our DFT code", "energy_above_hull_meV_per_atom": 71, "magnetic_order": "antiferromagnetic"}, "notes_on_the_results": {"notes": ["Within 1.5 eV of the Fermi level the density of states, per eV and atom and averaged over about 0.1 eV, is highest (0.46) at −1.10 eV. Within 1.5 eV of the Fermi level it is lowest (0.30) at −0.25 eV.", "The rest of the states lies in shells that aren't named, such as most elements' outer s, or in no orbital, as between the atoms. At the Fermi level it is so large that the named shells are a poor description. Most metals' empty p shells aren't projected on, so their neighbours' counts and shares take in part of that weight.", "The remaining notes are on the crystal's structure and ground state.", "A non-collinear magnetic order, of which none was calculated, is likely to be lower."]}, "run_times": {"this_property": ["Our DFT code, r²SCAN single point with density of states (32 atoms, 6×6×6 k-mesh, 11×11×11 k-mesh for the density of states, spin-polarised): 29 min on 16 vCPUs (Intel Xeon)."]}}